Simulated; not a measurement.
{"formula": "RuSe2", "space_group": "Pa-3", "property": "point defect", "of": {"defect": "Cl on Se's site"}, "method": {"name": "HSE06 supercell at one k-point, with the atoms held where r²SCAN left them after a search in PBEsol, and corrected for its size", "program": "VASP 6.6.1, with our DFT code for the band gap and the permittivities, and pydefect 0.10.1 for the correction"}, "notes": ["Charges from +1 to −1 were calculated, in a supercell of 48 atoms whose images lie 10.3 Å apart. There, at one mean-value k-point, away from Γ, VASP relaxed eleven defect structures with PBEsol, and then, with r²SCAN, the best at each charge that the defect held. A relaxation stops, often at its first step in the second functional, once it is predicted to gain under 4 meV more in the first or 8 meV in the second, and that gain is counted. One that runs out of steps may have up to 50 meV left. The size correction (after Kumagai and Oba) uses a static permittivity of 21.", "Only the nearest neighbours are listed, so longer bonds may be left out."], "caution": "Some of these results are doubtful; see the notes after them.", "values": {"host_band_gap_eV": 1.26, "stable_charges": [1, 0], "transition_levels": [{"charges": "+1/0", "above_valence_band_eV": 1.11, "below_conduction_band_eV": 0.15}]}, "structure": {"cell": {"a": 5.971}, "sites": [["Ru", "4a", 0, 0, 0], ["Se", "8c", 0.3803, 0.3803, 0.3803]], "relaxed_in": "r²SCAN", "starting_structure": "a measured one from the Crystallography Open Database"}, "ground_state": {"method": "r²SCAN", "program": "our DFT code", "energy_above_hull_meV_per_atom": 0, "magnetic_order": "none"}, "notes_on_the_results": {"notes": ["VASP then ran HSE06 on two of the defect's structures and on the perfect cell, with the atoms held. Those are the states that were stable in r²SCAN or might become so, and the hybrid hasn't tested any other charge. The valence-band top is the perfect cell's highest level, moved by r²SCAN's step from its k-point to the true top, and the gap of 1.3 eV is HSE06's by our DFT code.", "As the Fermi level rises through the gap, the defect's charge goes from +1 to 0. (+1/0) lies 1.11 eV above the valence-band top and 0.15 eV below the conduction-band bottom. No negative state was found to be stable in the gap.", "Counting from the valence-band top, the study from r²SCAN's energies, in the same gap, has (+1/0) at 1.18 eV.", "At a charge of +1, it has 3 Ru at 2.46 to 2.50 Å and 1 Se at 2.69 Å, where Se had 1 Se at 2.48 Å and 3 Ru at 2.49 Å. At a charge of 0, with one unpaired electron and 45% of the atoms' spin on one Se, it has 3 Ru at 2.50 Å and 1 Se at 2.83 Å, where Se had 1 Se at 2.48 Å and 3 Ru at 2.49 Å.", "At a charge of −1 the extra electrons spread widely from each of the search's usual starting structures that settled in PBEsol, whose conduction band lies too low. So four distorted starting structures were relaxed again at a k-point where that band lies 0.65 eV higher. None gave a settled structure with those electrons localised in the gap. A DX centre isn't ruled out.", "The remaining notes are on the crystal's structure and ground state.", "At its size, the gap in r²SCAN is typically 20 to 40% too narrow, by our tests, and can be under half the real one."], "on_the_method": {"known_error": "Twenty donors' levels were 0.13 eV from measured ones on average, but the eight deeper than 0.1 eV were 0.3 off and the worst 1.2."}}, "run_times": {"this_property": ["Our DFT code, r²SCAN single point (12 atoms, 54 k-points): 4 s on 4 vCPUs (AMD EPYC).", "Our DFT code, HSE06 single point (12 atoms, 5×5×5 k-mesh): 40 s on 16 vCPUs (Intel Xeon).", "Our DFT code, r²SCAN single point with band energies (12 atoms, 5×5×5 k-mesh, bands at 4 k-points): 4 s on 4 vCPUs (AMD EPYC).", "Our DFT code, r²SCAN DFPT Γ-point phonons, permittivity and Born charges with their ground state (12 atoms, 108 k-points, further k-points of its own for the field's response): 57 s on 16 vCPUs (AMD EPYC).", "pydefect, finite-size charge corrections, 13 runs: 1 to 2 s each on 4 vCPUs (AMD EPYC), summing to 14 s.", "Its runs, timed or not, include those on the perfect crystal, and the semilocal search for the defect's structures."]}}